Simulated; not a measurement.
{"pair": "Cr–Cu", "atomic_numbers": [24, 29], "series": ["Short-range repulsion between Cr and another atom", "Short-range repulsion between Cu and another atom"], "about": "The energy of two neutral atoms as they're pushed together, over that of the separate atoms in the same method. It sets how an ion scatters and slows in plasma etching, sputtering and implantation. Each value is that of the lowest electronic state found with the nuclei at rest. A real collision can be too fast to stay in that state, and can eject electrons, and in a solid the neighbours change the last few eV.", "method": "All-electron calculations in PySCF, spin-unrestricted, with scalar relativity (spin-free X2C), Gaussian nuclei, density fitting and no spin–orbit coupling. The basis is Dyall's uncontracted all-electron triple-zeta one, to which we added even-tempered diffuse functions, and d and f functions in its gaps. It has no counterpoise correction. Of the functionals, r²SCAN is the main one, and only ωB97M-V has a term for dispersion.", "search": "At each distance r²SCAN searched the spins and the numbers of filled σ, π, δ and φ orbitals, in the like double-zeta basis, with real orbitals and the symmetry C2v. It moved one electron at a time, tried the neighbouring distances' configurations and orbitals, and tried opposite spins on the two atoms. The other methods ranked up to twelve of its configurations within 2 eV of its lowest, in that basis. Its own lowest few and each of theirs were then run in the triple-zeta basis, where each method gives its lowest. They all start from r²SCAN's orbitals, so they can miss a state that it puts higher or lacks, as where Hartree–Fock would part the two spins further, or slide into another of the same symmetry. No solution's stability was tested, so one may be a saddle point, and too high. For each free atom, up to eight within 2 eV were run in every method. A d-block atom was also run from every high-spin filling of its s and d orbitals, and of their hybrids. Under about 100 eV, Hartree–Fock then made a like search of its own for the pair, and gives the lower of its two results. MP2 and CCSD(T) weren't run on that search's states.", "correlated_methods": "CCSD(T) is unrestricted MP2 in the triple-zeta basis, plus the difference between CCSD(T) and MP2 in the double-zeta one, without its highest empty orbitals. For the pair it's the lowest over the configurations that are lowest in r²SCAN, ωB97M-V or MP2. A run with an amplitude over 0.6 has broken down, and isn't counted, for the pair or for an atom. CCSD(T) also needs the same Hartree–Fock determinant in both bases. So under 100 eV it isn't given where a jump in the difference between their MP2 correlation energies suggests otherwise, as at about 0.2% of points. MP2 and CCSD(T) correlate the outer 33 of the 53 electrons, and are given only at distances where a gap still lies between those and the rest. In MP2 tests of four heavy pairs that freeze shallow shells, that raised the repulsion by up to 4% at 20 to 110 eV, and by up to 16% at a few eV.", "formulas": "ZBL, Kr–C and Molière aren't calculations of this pair. They're the general screened Coulomb formulas that simulators of sputtering and implantation use, with the last two on Firsov's screening length, as in SDTrimSP's manual (Mutzke et al., report IPP 2019-02).", "numerical_checks": "A sample of 89 pairs was searched again, about twice as widely. Atoms with open d shells are the hardest to search, and there is one such atom in 39 of those pairs, and two in 14. Of the sample's 1845 distances, the second search was over 0.05 eV lower at 5 (at worst by 0.08 eV, for Mg–La at 2.2 Å, or 4% of its energy of 2.11 eV), and the first at 4 (at worst by 0.12 eV, for Br–Zr at 2 Å, or 7.1% of its energy of -1.67 eV). At 24 test geometries of 12 pairs, a much finer grid, exact integrals on the same density, and dropping fewer nearly dependent functions each moved r²SCAN's repulsion by at most 0.004 eV, and at most 0.7%.", "lab_check": "This sort of pair hasn't been checked against measurements, which we have only for pairs of noble gases. Pairs of noble gases missed our check against 26 curves of 14 pairs, which were fitted to the scattering of fast beams between 1954 and 1974, and mostly come from one review (Leonas, Sov. Phys. Usp. 15, 266 (1973)). At the middles of those curves, from 0.4 to 78 eV, r²SCAN's closest approach is off by a mean 5.4% (the mark was 5%, the signed mean is +3.7% and the worst 13%), CCSD(T)'s by 5.4% and the ZBL formula's by 9.7%. In its changes between pairs, of a mean 0.61 Å, r²SCAN is off by 21% (the mark was a third), with the right sign in 219 of the 222 over 0.1 Å.", "doubts": ["Some of these results are doubtful; see the notes after them."], "free_atoms_in_r²SCAN": {"Cr": {"spin": 6, "highest_filled_level_eV": -3.82}, "Cu": {"spin": 1, "highest_filled_level_eV": -4.91}}, "energies_eV": [{"distance_Å": 0.25, "r²SCAN": 7558.7, "LDA": 7542.2, "PBE0": 7554.6, "ωB97M-V": 7558.4, "Hartree–Fock": 7559.5, "MP2": 7562.7, "CCSD(T)": 7560.4, "ZBL": 7645.0, "Kr–C": 7710.2, "Molière": 7648.4}, {"distance_Å": 0.3, "r²SCAN": 4876.5, "LDA": 4862.8, "PBE0": 4873.8, "ωB97M-V": 4876.8, "Hartree–Fock": 4878.8, "MP2": 4880.5, "CCSD(T)": 4878.4, "ZBL": 4988.6, "Kr–C": 5083.8, "Molière": 5199.1}, {"distance_Å": 0.35, "r²SCAN": 3323.7, "LDA": 3312.1, "PBE0": 3321.5, "ωB97M-V": 3324.2, "Hartree–Fock": 3326.3, "MP2": 3327.5, "CCSD(T)": 3325.7, "ZBL": 3395.5, "Kr–C": 3489.0, "Molière": 3699.7}, {"distance_Å": 0.4, "r²SCAN": 2364.0, "LDA": 2354.7, "PBE0": 2362.7, "ωB97M-V": 2364.8, "Hartree–Fock": 2367.2, "MP2": 2368.3, "CCSD(T)": 2366.6, "ZBL": 2388.5, "Kr–C": 2468.4, "Molière": 2720.0}, {"distance_Å": 0.45, "r²SCAN": 1646.1, "LDA": 1638.8, "PBE0": 1644.5, "ωB97M-V": 1646.1, "Hartree–Fock": 1646.4, "MP2": 1648.2, "CCSD(T)": 1646.4, "ZBL": 1725.5, "Kr–C": 1789.2, "Molière": 2047.9}, {"distance_Å": 0.5, "r²SCAN": 1150.3, "LDA": 1144.5, "PBE0": 1149.2, "ωB97M-V": 1150.6, "Hartree–Fock": 1149.7, "MP2": 1152.0, "CCSD(T)": 1150.5, "ZBL": 1273.9, "Kr–C": 1323.1, "Molière": 1569.3}, {"distance_Å": 0.6, "r²SCAN": 595.9, "LDA": 592.3, "PBE0": 595.4, "ωB97M-V": 596.5, "Hartree–Fock": 595.1, "MP2": 597.0, "CCSD(T)": 595.8, "ZBL": 731.1, "Kr–C": 759.6, "Molière": 956.6}, {"distance_Å": 0.7, "r²SCAN": 333.5, "LDA": 330.8, "PBE0": 333.4, "ωB97M-V": 334.1, "Hartree–Fock": 334.4, "MP2": 334.6, "CCSD(T)": 333.8, "ZBL": 442.0, "Kr–C": 458.9, "Molière": 603.3}, {"distance_Å": 0.8, "r²SCAN": 198.0, "LDA": 195.9, "PBE0": 198.3, "ωB97M-V": 198.7, "Hartree–Fock": 200.4, "MP2": 198.9, "CCSD(T)": 198.6, "ZBL": 277.7, "Kr–C": 288.1, "Molière": 389.3}, {"distance_Å": 0.9, "r²SCAN": 121.0, "LDA": 119.0, "PBE0": 121.6, "ωB97M-V": 121.8, "Hartree–Fock": 125.1, "MP2": 121.5, "CCSD(T)": 121.9, "ZBL": 179.8, "Kr–C": 186.4, "Molière": 255.5}, {"distance_Å": 1.0, "r²SCAN": 74.61, "LDA": 72.53, "PBE0": 75.41, "ωB97M-V": 75.42, "Hartree–Fock": 80.01, "MP2": 74.76, "CCSD(T)": 75.59, "ZBL": 119.3, "Kr–C": 123.4, "Molière": 169.8}, {"distance_Å": 1.1, "r²SCAN": 46.29, "LDA": 44.2, "PBE0": 47.28, "ωB97M-V": 47.16, "Hartree–Fock": 52.41, "MP2": 46.4, "CCSD(T)": 47.33, "ZBL": 80.74, "Kr–C": 83.1, "Molière": 114.0}, {"distance_Å": 1.2, "r²SCAN": 28.78, "LDA": 27.0, "PBE0": 29.81, "ωB97M-V": 29.78, "Hartree–Fock": 33.97, "MP2": 29.06, "CCSD(T)": 29.67, "ZBL": 55.65, "Kr–C": 56.77, "Molière": 77.21}, {"distance_Å": 1.3, "r²SCAN": 17.76, "LDA": 16.12, "PBE0": 18.81, "ωB97M-V": 18.78, "Hartree–Fock": 22.64, "MP2": 18.56, "CCSD(T)": 18.58, "ZBL": 38.98, "Kr–C": 39.2, "Molière": 52.65}, {"distance_Å": 1.4, "r²SCAN": 10.9, "LDA": 9.365, "PBE0": 11.93, "ωB97M-V": 11.9, "Hartree–Fock": 15.55, "MP2": 12.01, "CCSD(T)": 11.71, "ZBL": 27.71, "Kr–C": 27.31, "Molière": 36.12}, {"distance_Å": 1.5, "r²SCAN": 6.502, "LDA": 5.083, "PBE0": 7.416, "ωB97M-V": 7.361, "Hartree–Fock": 10.8, "MP2": 7.124, "CCSD(T)": 7.168, "ZBL": 19.97, "Kr–C": 19.17, "Molière": 24.9}, {"distance_Å": 1.6, "r²SCAN": 3.626, "LDA": 2.329, "PBE0": 4.396, "ωB97M-V": 4.307, "Hartree–Fock": 7.346, "MP2": 4.635, "CCSD(T)": 4.168, "ZBL": 14.57, "Kr–C": 13.53, "Molière": 17.25}, {"distance_Å": 1.8, "r²SCAN": 0.453, "LDA": -0.614, "PBE0": 0.999, "ωB97M-V": 0.853, "Hartree–Fock": 3.402, "MP2": 1.118, "CCSD(T)": 0.772, "ZBL": 8.026, "Kr–C": 6.834, "Molière": 8.366}, {"distance_Å": 2.0, "r²SCAN": -0.923, "LDA": -1.795, "PBE0": -0.531, "ωB97M-V": -0.715, "Hartree–Fock": 1.511, "MP2": -0.484, "CCSD(T)": -0.746, "ZBL": 4.596, "Kr–C": 3.502, "Molière": 4.109}, {"distance_Å": 2.2, "r²SCAN": -1.438, "LDA": -2.159, "PBE0": -1.154, "ωB97M-V": -1.356, "Hartree–Fock": 0.606, "MP2": -1.126, "CCSD(T)": -1.349, "ZBL": 2.717, "Kr–C": 1.815, "Molière": 2.038}], "closest_approach": {"about": "The turning point of a head-on collision with that energy in the centre-of-mass frame, by interpolating each method's energies.", "values": [{"energy_eV": 1, "distance_Å": {"r²SCAN": 1.751, "LDA": 1.67, "PBE0": 1.8, "ωB97M-V": 1.787, "Hartree–Fock": 2.093, "MP2": 1.811, "CCSD(T)": 1.78, "ZBL": 2.608, "Kr–C": 2.384, "Molière": 2.406}, "formulas'_errors_in_%_of_r²SCAN's_distance": {"ZBL": 49.0, "Kr–C": 36.1, "Molière": 37.4}, "of_the_methods_but_Hartree–Fock": {"spread_in_%_of_r²SCAN's_distance": 8.0, "against_ZBL": "all stop the atoms closer together"}}, {"energy_eV": 3, "distance_Å": {"r²SCAN": 1.629, "LDA": 1.571, "PBE0": 1.664, "ωB97M-V": 1.659, "Hartree–Fock": 1.832, "MP2": 1.677, "CCSD(T)": 1.652, "ZBL": 2.161, "Kr–C": 2.047, "Molière": 2.089}, "formulas'_errors_in_%_of_r²SCAN's_distance": {"ZBL": 32.7, "Kr–C": 25.7, "Molière": 28.3}, "of_the_methods_but_Hartree–Fock": {"spread_in_%_of_r²SCAN's_distance": 6.5, "against_ZBL": "all stop the atoms closer together"}}, {"energy_eV": 10, "distance_Å": {"r²SCAN": 1.417, "LDA": 1.388, "PBE0": 1.438, "ωB97M-V": 1.437, "Hartree–Fock": 1.52, "MP2": 1.436, "CCSD(T)": 1.433, "ZBL": 1.725, "Kr–C": 1.688, "Molière": 1.75}, "formulas'_errors_in_%_of_r²SCAN's_distance": {"ZBL": 21.7, "Kr–C": 19.1, "Molière": 23.5}, "of_the_methods_but_Hartree–Fock": {"spread_in_%_of_r²SCAN's_distance": 3.5, "against_ZBL": "all stop the atoms closer together"}}, {"energy_eV": 30, "distance_Å": {"r²SCAN": 1.191, "LDA": 1.179, "PBE0": 1.199, "ωB97M-V": 1.198, "Hartree–Fock": 1.23, "MP2": 1.193, "CCSD(T)": 1.198, "ZBL": 1.376, "Kr–C": 1.374, "Molière": 1.45}, "formulas'_errors_in_%_of_r²SCAN's_distance": {"ZBL": 15.5, "Kr–C": 15.3, "Molière": 21.7}, "of_the_methods_but_Hartree–Fock": {"spread_in_%_of_r²SCAN's_distance": 1.7, "against_ZBL": "all stop the atoms closer together"}}, {"energy_eV": 100, "distance_Å": {"r²SCAN": 0.939, "LDA": 0.935, "PBE0": 0.941, "ωB97M-V": 0.941, "Hartree–Fock": 0.949, "MP2": 0.94, "CCSD(T)": 0.941, "ZBL": 1.045, "Kr–C": 1.053, "Molière": 1.133}, "formulas'_errors_in_%_of_r²SCAN's_distance": {"ZBL": 11.2, "Kr–C": 12.1, "Molière": 20.7}, "of_the_methods_but_Hartree–Fock": {"spread_in_%_of_r²SCAN's_distance": 0.6, "against_ZBL": "all stop the atoms closer together"}}, {"energy_eV": 300, "distance_Å": {"r²SCAN": 0.72, "LDA": 0.718, "PBE0": 0.72, "ωB97M-V": 0.72, "Hartree–Fock": 0.72, "MP2": 0.72, "CCSD(T)": 0.72, "ZBL": 0.783, "Kr–C": 0.791, "Molière": 0.861}, "formulas'_errors_in_%_of_r²SCAN's_distance": {"ZBL": 8.8, "Kr–C": 9.9, "Molière": 19.7}, "of_the_methods_but_Hartree–Fock": {"spread_in_%_of_r²SCAN's_distance": 0.3, "against_ZBL": "all stop the atoms closer together"}}, {"energy_eV": 1000, "distance_Å": {"r²SCAN": 0.52, "LDA": 0.52, "PBE0": 0.52, "ωB97M-V": 0.52, "Hartree–Fock": 0.52, "MP2": 0.52, "CCSD(T)": 0.52, "ZBL": 0.542, "Kr–C": 0.549, "Molière": 0.591}, "formulas'_errors_in_%_of_r²SCAN's_distance": {"ZBL": 4.2, "Kr–C": 5.5, "Molière": 13.5}, "of_the_methods_but_Hartree–Fock": {"spread_in_%_of_r²SCAN's_distance": 0.2, "against_ZBL": "all stop the atoms closer together"}}, {"energy_eV": 3000, "distance_Å": {"r²SCAN": 0.3647, "LDA": 0.3642, "PBE0": 0.3646, "ωB97M-V": 0.3648, "Hartree–Fock": 0.3649, "MP2": 0.3649, "CCSD(T)": 0.3648, "ZBL": 0.3671, "Kr–C": 0.3713, "Molière": 0.3836}, "formulas'_errors_in_%_of_r²SCAN's_distance": {"ZBL": 0.7, "Kr–C": 1.8, "Molière": 5.2}, "of_the_methods_but_Hartree–Fock": {"spread_in_%_of_r²SCAN's_distance": 0.2, "against_ZBL": "all stop the atoms closer together"}}]}, "momentum_transfer_cross_section": {"about": "The classical scattering integral of 1 − cos θ over the impact area, at that energy in the centre-of-mass frame, by our own quadrature. A calculated curve counts only where it's positive, so the pair's attraction is left out. The nuclear stopping is the energy that the moving atom loses to one at rest, integrated over the impact area, and so is that area times half its loss in a head-on collision. It's for the elements' mean masses, and leaves out electronic stopping.", "values": [{"energy_eV": 100, "area_Å²": {"r²SCAN": 3.24, "LDA": 3.2, "PBE0": 3.25, "ωB97M-V": 3.25, "MP2": 3.23, "CCSD(T)": 3.26, "ZBL": 4.06, "Kr–C": 4.12, "Molière": 4.71}, "formulas'_errors_in_%_of_r²SCAN's_area": {"ZBL": 25.5, "Kr–C": 27.2, "Molière": 45.5}, "nuclear_stopping": {"Cr on Cu": {"energy_in_the_laboratory_eV": 182, "eV_Å²": {"r²SCAN": 291.0, "ZBL": 366.0}}, "Cu on Cr": {"energy_in_the_laboratory_eV": 222, "eV_Å²": {"r²SCAN": 356.0, "ZBL": 447.0}}}}, {"energy_eV": 300, "area_Å²": {"r²SCAN": 1.97, "LDA": 1.96, "PBE0": 1.97, "ωB97M-V": 1.97, "MP2": 1.97, "CCSD(T)": 1.97, "ZBL": 2.36, "Kr–C": 2.41, "Molière": 2.84}, "formulas'_errors_in_%_of_r²SCAN's_area": {"ZBL": 19.7, "Kr–C": 22.3, "Molière": 44.2}, "nuclear_stopping": {"Cr on Cu": {"energy_in_the_laboratory_eV": 545, "eV_Å²": {"r²SCAN": 531.0, "ZBL": 636.0}}, "Cu on Cr": {"energy_in_the_laboratory_eV": 667, "eV_Å²": {"r²SCAN": 649.0, "ZBL": 777.0}}}}, {"energy_eV": 1000, "area_Å²": {"r²SCAN": 1.05, "LDA": 1.04, "PBE0": 1.05, "ωB97M-V": 1.05, "MP2": 1.05, "CCSD(T)": 1.05, "ZBL": 1.18, "Kr–C": 1.21, "Molière": 1.43}, "formulas'_errors_in_%_of_r²SCAN's_area": {"ZBL": 12.9, "Kr–C": 15.7, "Molière": 36.4}, "nuclear_stopping": {"Cr on Cu": {"energy_in_the_laboratory_eV": 1818, "eV_Å²": {"r²SCAN": 942.0, "ZBL": 1060.0}}, "Cu on Cr": {"energy_in_the_laboratory_eV": 2222, "eV_Å²": {"r²SCAN": 1150.0, "ZBL": 1300.0}}}}, {"energy_eV": 3000, "area_Å²": {"r²SCAN": 0.552, "LDA": 0.551, "PBE0": 0.551, "ωB97M-V": 0.552, "MP2": 0.552, "CCSD(T)": 0.552, "ZBL": 0.569, "Kr–C": 0.584, "Molière": 0.652}, "formulas'_errors_in_%_of_r²SCAN's_area": {"ZBL": 3.2, "Kr–C": 5.8, "Molière": 18.2}, "nuclear_stopping": {"Cr on Cu": {"energy_in_the_laboratory_eV": 5455, "eV_Å²": {"r²SCAN": 1490.0, "ZBL": 1540.0}}, "Cu on Cr": {"energy_in_the_laboratory_eV": 6666, "eV_Å²": {"r²SCAN": 1820.0, "ZBL": 1880.0}}}}]}, "electronic_states": {"about": "In r²SCAN. The screening is the energy as a share of the bare nuclei's repulsion. The spin is the excess of electrons with one spin over those with the other, or 2S. Where S² is well over S(S + 1), the determinant mixes several spin states, and its spin needn't be the true ground state's. Other methods' spins are given where their lowest configuration's differs. A dipole is positive if the second atom's end is. The next configuration's energy is over the lowest's, and is given only where one that was run lies within 1 eV. It has to differ in its numbers of σ, π, δ or φ electrons, or of doubly filled orbitals.", "values": [{"distance_Å": 0.25, "screening": 0.189, "electrons": "22 σ, 24 π, 7 δ", "spin": 3, "S²": 3.76, "highest_filled_level_eV": -4.71, "dipole_D": -0.28, "next_configuration_eV": 0.09, "starts_tried": 15}, {"distance_Å": 0.3, "screening": 0.146, "electrons": "23 σ, 24 π, 6 δ", "spin": 3, "S²": 3.78, "highest_filled_level_eV": -6.02, "dipole_D": 0.7, "starts_tried": 17}, {"distance_Å": 0.35, "screening": 0.116, "electrons": "23 σ, 24 π, 6 δ", "spin": 3, "S²": 3.76, "highest_filled_level_eV": -5.41, "dipole_D": -2.01, "starts_tried": 17}, {"distance_Å": 0.4, "screening": 0.0944, "electrons": "23 σ, 24 π, 6 δ", "spin": 3, "S²": 3.76, "highest_filled_level_eV": -6.18, "dipole_D": -3.35, "starts_tried": 22}, {"distance_Å": 0.45, "screening": 0.0739, "electrons": "24 σ, 24 π, 5 δ", "spin": 1, "S²": 0.75, "highest_filled_level_eV": -5.28, "dipole_D": -2.77, "next_configuration_eV": 0.79, "starts_tried": 18}, {"distance_Å": 0.5, "screening": 0.0574, "electrons": "24 σ, 23 π, 6 δ", "spin": 3, "S²": 3.77, "highest_filled_level_eV": -4.2, "dipole_D": -2.34, "spin_in_other_methods": {"Hartree–Fock": 5, "MP2": 5}, "next_configuration_eV": 0.01, "starts_tried": 22}, {"distance_Å": 0.6, "screening": 0.0357, "electrons": "25 σ, 22 π, 6 δ", "spin": 5, "S²": 8.75, "highest_filled_level_eV": -4.29, "dipole_D": -0.67, "next_configuration_eV": 0.21, "starts_tried": 25}, {"distance_Å": 0.7, "screening": 0.0233, "electrons": "24 σ, 22 π, 7 δ", "spin": 3, "S²": 3.77, "highest_filled_level_eV": -3.93, "dipole_D": -3.18, "starts_tried": 28}, {"distance_Å": 0.8, "screening": 0.0158, "electrons": "24 σ, 22 π, 7 δ", "spin": 3, "S²": 3.78, "highest_filled_level_eV": -4.32, "dipole_D": -3.7, "next_configuration_eV": 0.86, "starts_tried": 25}, {"distance_Å": 0.9, "screening": 0.0109, "electrons": "24 σ, 22 π, 7 δ", "spin": 3, "S²": 3.77, "highest_filled_level_eV": -4.29, "dipole_D": -4.08, "spin_in_other_methods": {"LDA": 1}, "next_configuration_eV": 0.53, "starts_tried": 26}, {"distance_Å": 1.0, "screening": 0.00744, "electrons": "24 σ, 22 π, 7 δ", "spin": 3, "S²": 3.77, "highest_filled_level_eV": -4.15, "dipole_D": -4.15, "spin_in_other_methods": {"MP2": 1}, "next_configuration_eV": 0.53, "starts_tried": 27}, {"distance_Å": 1.1, "screening": 0.00508, "electrons": "24 σ, 22 π, 7 δ", "spin": 3, "S²": 3.79, "highest_filled_level_eV": -3.97, "dipole_D": -3.88, "spin_in_other_methods": {"Hartree–Fock": 5}, "next_configuration_eV": 0.52, "starts_tried": 37}, {"distance_Å": 1.2, "screening": 0.00345, "electrons": "25 σ, 22 π, 6 δ", "spin": 5, "S²": 8.76, "highest_filled_level_eV": -3.98, "dipole_D": -1.06, "spin_in_other_methods": {"MP2": 3}, "next_configuration_eV": 0.34, "starts_tried": 23}, {"distance_Å": 1.3, "screening": 0.0023, "electrons": "25 σ, 22 π, 6 δ", "spin": 5, "S²": 8.77, "highest_filled_level_eV": -3.91, "dipole_D": -1.16, "next_configuration_eV": 0.62, "starts_tried": 19}, {"distance_Å": 1.4, "screening": 0.00152, "electrons": "25 σ, 22 π, 6 δ", "spin": 5, "S²": 8.78, "highest_filled_level_eV": -3.84, "dipole_D": -1.42, "next_configuration_eV": 0.84, "starts_tried": 17}, {"distance_Å": 1.5, "screening": 0.000973, "electrons": "25 σ, 22 π, 6 δ", "spin": 5, "S²": 8.79, "highest_filled_level_eV": -3.78, "dipole_D": -1.59, "starts_tried": 17}, {"distance_Å": 1.6, "screening": 0.000579, "electrons": "25 σ, 22 π, 6 δ", "spin": 5, "S²": 8.81, "highest_filled_level_eV": -3.78, "dipole_D": -1.62, "starts_tried": 17}, {"distance_Å": 1.8, "screening": 8.13e-05, "electrons": "25 σ, 22 π, 6 δ", "spin": 5, "S²": 8.83, "highest_filled_level_eV": -3.88, "dipole_D": -1.57, "starts_tried": 17}, {"distance_Å": 2.0, "screening": -0.000184, "electrons": "25 σ, 22 π, 6 δ", "spin": 5, "S²": 8.85, "highest_filled_level_eV": -3.99, "dipole_D": -1.59, "starts_tried": 18}, {"distance_Å": 2.2, "screening": -0.000316, "electrons": "25 σ, 22 π, 6 δ", "spin": 5, "S²": 8.88, "highest_filled_level_eV": -4.1, "dipole_D": -1.72, "starts_tried": 17}]}, "convergence_with_the_basis": [{"distance_Å": 0.35, "r²SCAN_eV": {"double_zeta": 3385.7, "triple_zeta": 3323.7, "quadruple_zeta": 3320.9}, "triple_over_quadruple_in_%": 0.1}, {"distance_Å": 0.7, "r²SCAN_eV": {"double_zeta": 341.1, "triple_zeta": 333.5, "quadruple_zeta": 332.9}, "triple_over_quadruple_in_%": 0.2}, {"distance_Å": 1.2, "r²SCAN_eV": {"double_zeta": 29.08, "triple_zeta": 28.78, "quadruple_zeta": 28.73}, "triple_over_quadruple_in_%": 0.2}, {"distance_Å": 1.6, "r²SCAN_eV": {"double_zeta": 3.58, "triple_zeta": 3.626, "quadruple_zeta": 3.617}, "triple_over_quadruple_in_%": 0.2}], "against_VASP": {"about": "How close VASP's PAW files can come. These are other runs than those above: r²SCAN without spin and with Fermi smearing of 0.3 eV, for the pair and its atoms, so that both codes treat spin and occupations alike. The values are free energies. VASP had its PBE-made files, a cubic box of 11 Å and the stated cutoff. Its error is against PySCF with all electrons, and includes those of its frozen cores, its overlapping spheres, its cutoff and its box, and that of PySCF's basis. The box's reached 3.5% in tests with Cs, at 3 eV. VASP's error is given as a percentage only where the all-electron repulsion is over 3 eV. A null is a run that didn't converge or finish, as VASP's may not where its spheres overlap far.", "values": [{"distance_Å": 0.9, "all_electrons_eV": 116.4, "VASP_eV": {"Cr and Cu at 400 eV": 50.02, "Cr_pv and Cu_pv at 400 eV": 115.6, "Cr_sv_GW and Cu_sv_GW at 900 eV": 162.7}, "error_in_%": {"Cr and Cu at 400 eV": -57.0, "Cr_pv and Cu_pv at 400 eV": -0.7, "Cr_sv_GW and Cu_sv_GW at 900 eV": 39.8}}, {"distance_Å": 1.0, "all_electrons_eV": 70.04, "VASP_eV": {"Cr and Cu at 400 eV": 27.46, "Cr_pv and Cu_pv at 400 eV": 62.21, "Cr_sv_GW and Cu_sv_GW at 900 eV": 86.22}, "error_in_%": {"Cr and Cu at 400 eV": -60.8, "Cr_pv and Cu_pv at 400 eV": -11.2, "Cr_sv_GW and Cu_sv_GW at 900 eV": 23.1}}, {"distance_Å": 1.1, "all_electrons_eV": 41.97, "VASP_eV": {"Cr and Cu at 400 eV": 15.8, "Cr_pv and Cu_pv at 400 eV": 36.97, "Cr_sv_GW and Cu_sv_GW at 900 eV": 47.08}, "error_in_%": {"Cr and Cu at 400 eV": -62.4, "Cr_pv and Cu_pv at 400 eV": -11.9, "Cr_sv_GW and Cu_sv_GW at 900 eV": 12.2}}, {"distance_Å": 1.2, "all_electrons_eV": 24.97, "VASP_eV": {"Cr and Cu at 400 eV": 9.731, "Cr_pv and Cu_pv at 400 eV": 23.78, "Cr_sv_GW and Cu_sv_GW at 900 eV": 26.39}, "error_in_%": {"Cr and Cu at 400 eV": -61.0, "Cr_pv and Cu_pv at 400 eV": -4.7, "Cr_sv_GW and Cu_sv_GW at 900 eV": 5.7}}, {"distance_Å": 1.3, "all_electrons_eV": 14.59, "VASP_eV": {"Cr and Cu at 400 eV": 6.419, "Cr_pv and Cu_pv at 400 eV": 15.6, "Cr_sv_GW and Cu_sv_GW at 900 eV": 14.94}, "error_in_%": {"Cr and Cu at 400 eV": -56.0, "Cr_pv and Cu_pv at 400 eV": 6.9, "Cr_sv_GW and Cu_sv_GW at 900 eV": 2.4}}, {"distance_Å": 1.4, "all_electrons_eV": 8.184, "VASP_eV": {"Cr and Cu at 400 eV": 4.287, "Cr_pv and Cu_pv at 400 eV": 9.758, "Cr_sv_GW and Cu_sv_GW at 900 eV": 8.288}, "error_in_%": {"Cr and Cu at 400 eV": -47.6, "Cr_pv and Cu_pv at 400 eV": 19.2, "Cr_sv_GW and Cu_sv_GW at 900 eV": 1.3}}, {"distance_Å": 1.5, "all_electrons_eV": 4.16, "VASP_eV": {"Cr and Cu at 400 eV": 2.583, "Cr_pv and Cu_pv at 400 eV": 5.426, "Cr_sv_GW and Cu_sv_GW at 900 eV": 4.217}, "error_in_%": {"Cr and Cu at 400 eV": -37.9, "Cr_pv and Cu_pv at 400 eV": 30.4, "Cr_sv_GW and Cu_sv_GW at 900 eV": 1.4}}, {"distance_Å": 1.6, "all_electrons_eV": 1.593, "VASP_eV": {"Cr and Cu at 400 eV": 1.061, "Cr_pv and Cu_pv at 400 eV": 2.316, "Cr_sv_GW and Cu_sv_GW at 900 eV": 1.632}}, {"distance_Å": 1.8, "all_electrons_eV": -1.105, "VASP_eV": {"Cr and Cu at 400 eV": -1.143, "Cr_pv and Cu_pv at 400 eV": -0.934, "Cr_sv_GW and Cu_sv_GW at 900 eV": -1.08}}, {"distance_Å": 2.0, "all_electrons_eV": null, "VASP_eV": {"Cr and Cu at 400 eV": -2.126, "Cr_pv and Cu_pv at 400 eV": -2.049, "Cr_sv_GW and Cu_sv_GW at 900 eV": -2.104}}, {"distance_Å": 2.2, "all_electrons_eV": -2.373, "VASP_eV": {"Cr and Cu at 400 eV": -2.368, "Cr_pv and Cu_pv at 400 eV": -2.317, "Cr_sv_GW and Cu_sv_GW at 900 eV": -2.353}}]}, "notes_on_the_results": {"doubts": ["At 1, 1.1, 1.4, 1.6 Å a coupled-cluster amplitude is over 0.25, so one determinant describes the pair poorly, and MP2 and CCSD(T) are less sure there."]}, "run_times": ["a free atom's levels in PySCF, in r²SCAN and then Hartree–Fock, to choose its frozen core, 2 runs (1 atoms): 3 to 7 s each on 16 vCPUs (AMD EPYC).", "all-electron runs of a free atom in PySCF: a search of its configurations in r²SCAN, and then LDA, PBE0, ωB97M-V, Hartree–Fock, MP2 and CCSD(T), 2 runs (1 atoms): 32 to 36 s each on 16 vCPUs (AMD EPYC).", "all-electron runs of the pair at each distance in PySCF: a search of its configurations in r²SCAN, and then LDA, PBE0, ωB97M-V, Hartree–Fock, MP2 and CCSD(T) (2 atoms): 3,365 s on 32 vCPUs (Intel Xeon).", "a search of the pair's configurations, in all-electron Hartree–Fock in PySCF (2 atoms): 1,415 s on 16 vCPUs (Intel Xeon).", "all-electron runs of a free atom in PySCF, from each high-spin filling of its s and d orbitals: r²SCAN, LDA, PBE0, ωB97M-V, Hartree–Fock, MP2 and CCSD(T), 2 runs (1 atoms): 25 to 90 s each on 16 vCPUs (AMD EPYC, Intel Xeon).", "all-electron r²SCAN single points without spin in PySCF, of the pair and its atoms (2 atoms): 184 s on 16 vCPUs (AMD EPYC)."]}